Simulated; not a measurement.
{"formula": "HoTaO4", "space_group": "C2/c", "property": "point defect", "of": {"defect": "Tb on Ho's site"}, "method": {"name": "HSE06 supercell at one k-point, with the atoms held where r²SCAN left them after a search in PBEsol, and corrected for its size, with the 4f electrons of Tb held in the core, as many as Tb³⁺ has", "program": "VASP 6.6.1, with our DFT code for the band gap and the permittivities, and pydefect 0.10.1 for the correction", "known_error": "This sort of defect wasn't checked systematically, but donors' levels deeper than 0.1 eV were 0.3 eV from measured ones on average, and anion vacancies' 0.5 eV; any level at which the 4f shell of Tb gains or loses an electron is missing, and so is any charge that needs one."}, "notes": ["Charges from +2 to −2 were calculated, in a supercell of 60 atoms whose images lie 9.8 Å apart. There, at one mean-value k-point, away from Γ, VASP relaxed 16 defect structures with PBEsol, and then, with r²SCAN, the best at each charge that the defect held. A relaxation stops, often at its first step in the second functional, once it is predicted to gain under 4 meV more in the first or 8 meV in the second, and that gain is counted. One that runs out of steps may have up to 50 meV left. The size correction (after Kumagai and Oba) uses a static permittivity of 13 to 29 by axis.", "An electron that might trap itself beside it wasn't sought.", "The remaining notes are on the crystal's structure and ground state.", "Ho is calculated as trivalent, with its 4f electrons held in the core, so their moment and levels are left out. Its PAW file is pslibrary's, regenerated with an added f projector that was set by agreement with VASP.", "The gap in r²SCAN is usually too narrow, but the 4f levels that are left out, above all Pr's and Tb's, can really lie inside a wide gap, and make the real one narrower still.", "The ground state's values with spin–orbit coupling are our DFT code's without it, plus the changes that VASP finds in r²SCAN, since our DFT code can't add it with our PAW files that hold 4f electrons in the core."], "caution": "Some of these results are doubtful; see the notes after them.", "structure": {"cell": {"a": 6.963, "b": 10.901, "c": 5.048, "beta": 130.83}, "sites": [["Ho", "4e", 0, 0.1312, 0.25], ["Ta", "4e", 0, 0.6026, 0.25], ["O", "8f", 0.1587, 0.2894, 0.6604], ["O", "8f", 0.2442, 0.4687, 0.2133]], "relaxed_in": "r²SCAN", "starting_structure": "a calculated one from the Materials Project"}, "values": {"stable_charges": null, "transition_levels": null}, "ground_state": {"method": "r²SCAN", "program": "our DFT code", "energy_above_hull_meV_per_atom": 0, "magnetic_order_without_4f_moments": "none"}, "notes_on_the_results": {"notes": ["VASP then ran HSE06 on two of the defect's structures and on the perfect cell, with the atoms held. Those are the states that were stable in r²SCAN or might become so, and the hybrid hasn't tested any other charge. The valence-band top is the perfect cell's highest level, moved by r²SCAN's step from its k-point to the true top, and the gap of 5.7 eV is HSE06's by our DFT code. These values leave out spin–orbit coupling, which narrows the ground state's gap by 0.04 eV. The 4f electrons of Ho are held in the core, so any band edge, level or trapping that they would bring is left out.", "Its levels in HSE06 aren't settled, since the study in r²SCAN, with self-interaction taken out, traps a hole on it, and the hybrid binds it less than that study does, and by under 0.6 eV if at all, on a structure from that study.", "Counting from the valence-band top, the study from r²SCAN's energies, in the same gap, has (+1/0) at 0.48 eV. That study's energy at a charge of +1 isn't plain r²SCAN's, whose self-interaction tends to spread a carrier. The trapped hole's energy is taken from its orbital, as calculated in the same structure without that carrier. Not all of that study's levels are settled.", "These further numbers aren't settled. By HSE06's own states, at +1 and 0, (+1/0) lies 0.25 eV above the valence-band top.", "Another form of this crystal is 3 meV per atom lower, so this one may be unstable to a distortion that this supercell can't hold."]}, "run_times": {"this_property": ["Our DFT code, r²SCAN single point (12 atoms, 75 k-points): 6 s on 4 vCPUs (AMD EPYC 9R45).", "Our DFT code, HSE06 single point with band energies (12 atoms, 45 k-points, bands at 4 k-points): 52 s on 16 vCPUs (Intel Xeon).", "Our DFT code, r²SCAN single point with band energies (12 atoms, 147 k-points, bands at 4 k-points): 11 s on 4 vCPUs (Intel Xeon 6975P-C).", "Our DFT code, r²SCAN DFPT Γ-point phonons, permittivity and Born charges with their ground state (12 atoms, 75 k-points, 144-point k-mesh for the field's response in a reduced basis, 672-point k-mesh for the sum of the electric susceptibility): 11 min on 4 vCPUs (Intel Xeon 6975P-C).", "pydefect, finite-size charge corrections, 21 runs: 2 to 4 s each on 4 vCPUs (AMD EPYC), summing to 60 s.", "Its runs, timed or not, include those on the perfect crystal, and the semilocal search for the defect's structures."]}}